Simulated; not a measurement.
{"material": "amorphous SiO₂/largely crystalline HfO₂ with an oxide layer of 75% Tb and 25% Sc", "family": "dipole layers between amorphous silica and largely crystalline hafnia", "design": {"dopant": "Sc", "codopant": "Tb", "share": 75}, "added_cations_1e14_per_cm2": {"Sc": 1.81, "Tb": 5.44}, "method": "Learned potentials made this structure. NEP89 quenched the two films, and PET-MAD relaxed them, and then, with every mass set to 25 u, melted the middle of the stack at 5000 K, held it at 3200 K for 4.5 ps, cooled it to 1400 K in 9 ps and then to 100 K, and relaxed it. r²SCAN in our DFT code at 500 eV (PAW, Γ point, dipole correction) then relaxed it for up to 12 steps, towards 0.12 eV/Å. Atoms tagged 0 stayed where the potentials put them, and those tagged 2 moved as one body. The undoped stacks' and crystalline oxides' values were calculated beforehand in our DFT code, with the same PAW files. A threshold shift is the vacuum step of a blank, which is the same stack with a layer of HfO₂, less this stack's. The learned potential is poor for open 4f shells, so it melted Y in place of Tb, and only the DFT relaxation tells the two apart. There Tb is trivalent, with its 4f electrons held in the core, so their levels are left out of the gap.", "check_against_measurements": "This method missed its check: for six elements, differences between mean shifts were 0.32 V off, where 0.25 was allowed and predicting no change gives 0.44. That supports a large change's direction, and not its size. The other quantities are unchecked. Measured with Sc alone, in other stacks: −0.05 V for a whole film of its oxide, with fixed charge taken out (Adachi et al., ECS Transactions 11(4), 157, 2007). No measured shift was compared for Tb.", "limits": "There is no silicon channel, gate metal or fixed charge, and the layer was put at the interface by hand. The potentials have no explicit long-range electrostatics. PET-MAD's energies favour large dipoles more than r²SCAN's do, so it probably exaggerates differences between layers. The slab's free faces can set its gap. The melt's height is fixed by an assumed volume for each oxide, which the added thickness mostly repeats.", "note": "This is one small glass. Its step scatters from glass to glass by 0.6 to 1.2 V, depending on the layer, so only the mean of many is a prediction. A state's shares are as our DFT code divides it among the atoms, and another division would give other shares.", "caution": "Some of these results are doubtful; see the notes after them.", "zero_of_the_shifts": "The blank only adds HfO₂ to HfO₂, which should shift nothing, yet its vacuum step lies 0.26 ± 0.05 V from that of the stack with no layer, for an unknown cause. So the zero of these shifts is unsure by about that much, and those from the blank were mostly more negative than the measured ones. This layer's mean shift is negative from the blank and positive from the stack with no layer, so the calculation doesn't show which way it moves a threshold.", "threshold_shift_of_all_cells_V": {"mean": -0.254, "standard_error": 0.078, "cells": 127, "mean_from_the_stack_with_no_layer": 0.014}, "r2SCAN": {"vacuum_step_hafnia_less_silica_eV": -0.245, "slab_gap_eV": 3.762, "highest_filled_state_shares": {"O": 0.95, "Si": 0.0, "Hf": 0.03, "Tb": 0.02, "Sc": 0.0}, "lowest_empty_state_shares": {"O": 0.55, "Si": 0.06, "Hf": 0.1, "Tb": 0.13, "Sc": 0.16}, "threshold_shift_V": -0.9, "largest_force_left_eV_per_angstrom": 0.084, "dopants": {"Sc": {"effective_coordination_number": 4.7, "oxygen_bond_angstrom": 2.055, "share_of_its_oxygens_on_Si": 0.8, "share_of_its_oxygens_on_Hf": 0.2}, "Tb": {"effective_coordination_number": 4.79, "oxygen_bond_angstrom": 2.245, "share_of_its_oxygens_on_Si": 0.38, "share_of_its_oxygens_on_Hf": 0.58}}, "Si_O_Si_bridges": 43, "oxygens_on_one_Si": 11, "O_O_bonds": 0}, "structure_from_the_learned_potentials": {"cell_angstrom": [10.5, 10.5, 29.0], "elements": "O O O O O O O O O Si O O Si Si O Si Si Si O O O O O O O Si O O O O O Si O O O O O O O O O O Si Si Si O Si O O O Si O O O Si Si O O Si Si Si O Si O Si Si O O Si O Si Si O Hf O O Hf Hf Hf O O Hf Hf O O O O Hf O O O O Hf Hf Hf Hf Hf O O O O Hf Hf O O O Hf O Hf O O O Hf Hf O O Hf O O Hf O Hf O O O Hf Hf O O O O O O Hf O O O O O O O O O O O O O O Tb O Sc Tb O Tb O O O O O Tb Sc Tb Tb O", "tags": "01101110110101000101001000100111001000011100110111111101000100000100111121112212122111121122111111222112222212221121222222121221111122122212111111111111111111111111", "positions_angstrom": [[2.528, 2.356, 7.749], [2.688, 6.787, 11.066], [10.0, 0.29, 10.625], [9.384, 2.866, 5.476], [5.801, 10.458, 14.184], [6.209, 3.982, 12.713], [10.345, 5.252, 12.449], [5.701, 1.542, 8.134], [3.976, 1.474, 10.091], [3.106, 7.447, 9.619], [9.777, 0.232, 5.745], [9.294, 8.266, 10.629], [1.121, 2.605, 8.522], [3.635, 10.401, 10.688], [4.651, 5.591, 5.206], [5.046, 5.304, 8.36], [5.757, 1.38, 6.521], [9.223, 9.688, 9.784], [10.267, 6.33, 7.561], [1.845, 5.189, 18.078], [6.161, 8.542, 7.863], [0.676, 4.146, 8.366], [3.542, 4.826, 12.779], [8.3, 8.687, 6.194], [2.06, 7.514, 8.347], [2.782, 2.344, 6.13], [6.807, 7.601, 10.121], [6.246, 7.569, 5.42], [6.214, 5.723, 7.328], [8.015, 6.186, 11.928], [3.238, 9.029, 9.843], [9.114, 5.045, 11.435], [2.756, 3.814, 5.442], [6.211, 10.37, 6.047], [6.394, 2.126, 10.698], [10.495, 1.789, 7.681], [9.468, 9.701, 8.2], [2.093, 6.323, 6.037], [4.251, 1.66, 5.908], [5.354, 9.885, 10.221], [1.073, 2.305, 10.087], [9.353, 5.294, 9.861], [6.706, 8.83, 6.366], [8.045, 3.649, 6.062], [3.065, 6.345, 12.619], [7.272, 1.54, 12.909], [3.29, 5.213, 6.025], [0.374, 4.651, 14.918], [2.063, 0.177, 11.185], [4.474, 6.606, 9.203], [6.946, 1.066, 14.562], [5.304, 3.937, 9.254], [7.63, 10.031, 9.815], [1.737, 6.637, 13.55], [1.117, 7.121, 7.075], [7.098, 2.89, 11.964], [1.428, 1.684, 5.481], [7.371, 4.934, 5.234], [9.78, 4.975, 8.327], [0.796, 1.128, 11.175], [6.162, 5.963, 5.723], [6.855, 2.518, 6.086], [9.676, 9.382, 6.629], [8.59, 4.231, 7.502], [10.389, 1.69, 6.049], [6.4, 8.997, 9.39], [3.717, 4.89, 7.555], [0.492, 8.458, 6.384], [7.904, 7.708, 11.316], [8.523, 3.548, 11.598], [5.258, 2.296, 9.503], [0.303, 5.945, 13.897], [3.544, 9.067, 23.794], [1.748, 1.506, 19.623], [0.005, 5.379, 20.16], [5.103, 5.394, 18.047], [1.795, 2.667, 23.364], [1.795, 7.916, 23.361], [8.732, 7.169, 16.209], [7.046, 6.626, 23.73], [3.557, 5.374, 20.147], [3.544, 5.252, 22.263], [5.295, 7.915, 23.362], [1.819, 10.105, 14.655], [0.122, 0.195, 20.165], [6.928, 2.867, 19.885], [7.082, 5.884, 20.032], [0.048, 0.002, 22.263], [8.783, 0.392, 18.126], [6.316, 2.367, 15.25], [0.042, 3.817, 23.787], [5.293, 9.382, 21.974], [3.861, 9.504, 18.409], [5.376, 1.694, 19.641], [5.211, 6.595, 19.587], [10.293, 9.515, 18.524], [3.542, 4.014, 18.429], [5.617, 8.398, 18.86], [0.046, 6.628, 23.73], [3.546, 1.377, 23.736], [1.795, 4.131, 21.972], [7.11, 9.658, 18.165], [2.209, 0.919, 16.25], [8.797, 9.386, 21.97], [1.797, 1.404, 21.782], [8.798, 6.657, 21.776], [8.795, 2.665, 23.357], [0.046, 9.069, 23.788], [8.624, 1.903, 19.525], [7.042, 3.816, 23.783], [5.291, 1.403, 21.776], [7.046, 1.376, 23.727], [8.949, 6.603, 19.651], [1.758, 6.448, 19.638], [5.295, 6.654, 21.778], [5.447, 0.314, 18.1], [5.293, 2.666, 23.357], [8.794, 4.134, 21.969], [8.8, 1.406, 21.774], [0.044, 5.251, 22.262], [1.797, 6.653, 21.779], [7.045, 10.499, 22.261], [1.705, 10.443, 18.118], [3.545, 3.818, 23.79], [0.35, 7.826, 19.418], [7.044, 5.251, 22.262], [3.545, 0.0, 22.267], [9.242, 5.963, 17.722], [2.715, 2.312, 14.85], [8.489, 8.454, 19.071], [3.228, 7.722, 19.079], [3.553, 0.15, 20.048], [1.798, 9.38, 21.97], [8.796, 7.918, 23.358], [7.049, 0.291, 20.096], [3.544, 6.626, 23.734], [0.045, 1.376, 23.734], [5.292, 4.132, 21.967], [5.032, 2.822, 17.861], [7.045, 9.067, 23.787], [8.518, 3.159, 17.799], [0.423, 1.708, 12.632], [0.088, 2.66, 19.425], [7.315, 8.482, 16.529], [10.131, 8.829, 16.602], [8.298, 0.422, 15.03], [9.86, 7.164, 14.445], [4.233, 7.332, 13.299], [10.158, 9.954, 14.774], [4.24, 10.296, 12.244], [0.848, 2.758, 14.234], [6.127, 5.983, 13.838], [7.569, 5.763, 15.415], [4.476, 3.285, 14.042], [2.14, 2.518, 17.693], [7.306, 8.645, 12.481], [3.467, 2.71, 19.946], [5.09, 4.818, 15.247], [3.658, 9.907, 16.424], [0.028, 3.896, 17.576], [6.265, 10.334, 12.077], [3.817, 9.36, 14.221], [6.6, 4.023, 16.866], [0.32, 1.534, 15.706]]}, "structure_after_r2SCAN": {"cell_angstrom": [10.5, 10.5, 29.0], "elements": "O O O O O O O O O Si O O Si Si O Si Si Si O O O O O O O Si O O O O O Si O O O O O O O O O O Si Si Si O Si O O O Si O O O Si Si O O Si Si Si O Si O Si Si O O Si O Si Si O Hf O O Hf Hf Hf O O Hf Hf O O O O Hf O O O O Hf Hf Hf Hf Hf O O O O Hf Hf O O O Hf O Hf O O O Hf Hf O O Hf O O Hf O Hf O O O Hf Hf O O O O O O Hf O O O O O O O O O O O O O O Tb O Sc Tb O Tb O O O O O Tb Sc Tb Tb O", "tags": "01101110110101000101001000100111001000011100110111111101000100000100111121112212122111121122111111222112222212221121222222121221111122122212111111111111111111111111", "positions_angstrom": [[2.528, 2.356, 7.749], [2.671, 6.761, 11.0], [10.048, 0.28, 10.589], [9.384, 2.866, 5.476], [5.907, 10.627, 14.031], [6.327, 4.006, 12.54], [10.471, 5.222, 12.365], [5.701, 1.542, 8.134], [3.997, 1.502, 10.067], [3.121, 7.449, 9.596], [9.777, 0.232, 5.745], [9.355, 8.26, 10.616], [1.121, 2.605, 8.522], [3.688, 10.411, 10.637], [4.651, 5.591, 5.206], [5.046, 5.304, 8.36], [5.757, 1.38, 6.521], [9.255, 9.677, 9.782], [10.267, 6.33, 7.561], [2.087, 5.35, 17.77], [6.161, 8.542, 7.863], [0.676, 4.146, 8.366], [3.62, 4.786, 12.629], [8.3, 8.687, 6.194], [2.06, 7.514, 8.347], [2.782, 2.344, 6.13], [6.859, 7.585, 10.104], [6.246, 7.569, 5.42], [6.214, 5.723, 7.328], [8.116, 6.198, 11.91], [3.276, 9.026, 9.818], [9.206, 5.068, 11.39], [2.756, 3.814, 5.442], [6.211, 10.37, 6.047], [6.459, 2.105, 10.63], [10.495, 1.789, 7.681], [9.468, 9.701, 8.2], [2.093, 6.323, 6.037], [4.251, 1.66, 5.908], [5.379, 9.912, 10.143], [1.092, 2.313, 10.088], [9.368, 5.376, 9.824], [6.706, 8.83, 6.366], [8.045, 3.649, 6.062], [3.152, 6.305, 12.517], [7.481, 1.566, 12.766], [3.29, 5.213, 6.025], [0.45, 4.72, 14.849], [2.111, 0.172, 11.132], [4.498, 6.616, 9.185], [7.131, 1.147, 14.422], [5.327, 3.946, 9.246], [7.66, 10.014, 9.84], [1.868, 6.621, 13.493], [1.117, 7.121, 7.075], [7.227, 2.901, 11.843], [1.428, 1.684, 5.481], [7.371, 4.934, 5.234], [9.78, 4.975, 8.327], [0.837, 1.11, 11.149], [6.162, 5.963, 5.723], [6.855, 2.518, 6.086], [9.676, 9.382, 6.629], [8.59, 4.231, 7.502], [10.389, 1.69, 6.049], [6.428, 8.981, 9.385], [3.717, 4.89, 7.555], [0.492, 8.458, 6.384], [7.961, 7.714, 11.298], [8.648, 3.555, 11.462], [5.28, 2.312, 9.489], [0.412, 5.979, 13.797], [3.742, 9.151, 23.497], [1.936, 1.611, 19.35], [0.207, 5.458, 19.823], [5.294, 5.519, 17.77], [1.993, 2.751, 23.066], [1.993, 8.0, 23.064], [8.851, 7.291, 15.98], [7.244, 6.71, 23.433], [3.753, 5.47, 19.856], [3.742, 5.336, 21.966], [5.493, 7.999, 23.065], [1.998, 10.151, 14.426], [0.299, 0.281, 19.875], [7.126, 2.961, 19.611], [7.276, 5.99, 19.732], [0.246, 0.086, 21.966], [8.978, 0.483, 17.842], [6.577, 2.493, 15.069], [0.24, 3.901, 23.49], [5.492, 9.466, 21.677], [4.072, 9.604, 18.168], [5.568, 1.808, 19.36], [5.401, 6.707, 19.306], [10.473, 9.609, 18.234], [3.737, 4.122, 18.142], [5.818, 8.521, 18.605], [0.244, 6.712, 23.433], [3.744, 1.461, 23.439], [1.993, 4.215, 21.675], [7.294, 9.778, 17.864], [2.333, 0.976, 16.022], [8.995, 9.47, 21.673], [1.995, 1.488, 21.485], [8.996, 6.741, 21.479], [8.993, 2.749, 23.059], [0.244, 9.153, 23.49], [8.827, 1.977, 19.259], [7.24, 3.9, 23.486], [5.49, 1.487, 21.479], [7.244, 1.46, 23.43], [9.142, 6.716, 19.372], [1.965, 6.565, 19.352], [5.493, 6.738, 21.481], [5.635, 0.433, 17.809], [5.491, 2.75, 23.06], [8.992, 4.218, 21.672], [8.998, 1.49, 21.477], [0.242, 5.335, 21.964], [1.995, 6.737, 21.481], [7.243, 10.583, 21.964], [1.884, 10.531, 17.864], [3.743, 3.902, 23.492], [0.532, 7.92, 19.133], [7.242, 5.335, 21.964], [3.743, 0.084, 21.97], [9.365, 6.039, 17.454], [2.774, 2.411, 14.644], [8.673, 8.536, 18.726], [3.441, 7.823, 18.807], [3.745, 0.257, 19.771], [1.996, 9.464, 21.673], [8.994, 8.002, 23.061], [7.247, 0.382, 19.8], [3.743, 6.71, 23.436], [0.243, 1.46, 23.436], [5.49, 4.216, 21.67], [5.225, 2.934, 17.591], [7.243, 9.151, 23.49], [8.727, 3.23, 17.57], [0.426, 1.617, 12.613], [0.284, 2.757, 19.213], [7.411, 8.574, 16.242], [10.297, 8.9, 16.312], [8.438, 0.43, 14.896], [9.958, 7.229, 14.201], [4.34, 7.302, 13.112], [10.326, 10.016, 14.448], [4.324, 10.351, 12.17], [0.915, 2.833, 14.102], [6.219, 6.016, 13.648], [7.692, 5.863, 15.206], [4.624, 3.255, 13.901], [2.317, 2.614, 17.434], [7.341, 8.664, 12.434], [3.659, 2.821, 19.668], [5.19, 4.843, 15.066], [3.828, 9.998, 16.202], [0.212, 4.083, 17.419], [6.36, 10.407, 11.977], [3.965, 9.333, 14.099], [6.844, 4.157, 16.683], [0.451, 1.535, 15.495]]}, "notes_on_the_results": {"known_limit": "Where our DFT code holds a lanthanide's 4f shell in the core, it uses pslibrary's PAW files with an added f projector. That projector was set by agreement with VASP, so a repeat in VASP isn't wholly independent. "}, "run_times": ["melt and quench of 2 cells with the learned potential PET-MAD, 64 runs (164 atoms): 1,965 to 4,419 s each on 4 vCPUs (AMD EPYC, Intel Xeon).", "r²SCAN relaxation in our DFT code, 128 runs (164 atoms): 109 to 863 s each on 16 vCPUs (AMD EPYC, Intel Xeon).", "HSE06 single point in our DFT code, 4 runs (164 atoms): 542 to 845 s each on 16 vCPUs (AMD EPYC, Intel Xeon)."]}